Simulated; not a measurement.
{"formula": "Dy4Te3S4", "space_group": "C2/m", "property": "point defect", "of": {"defect": "Te vacancy", "site": ["Te", "4i", 0.3673, 0, 0.6348]}, "method": {"name": "DD-RSH-CAM supercell at one k-point, with the atoms held where r²SCAN+rVV10 left them after a search in PBEsol, and corrected for its size", "program": "VASP 6.6.1, with our DFT code for the band gap and the permittivities, our DFT code for the step to the valence-band top, and pydefect 0.10.1 for the correction", "known_error": "Seven anion vacancies' levels were 0.2 eV from measured ones on average. Any check of this hybrid's levels against measurement, here or in the notes, used r²SCAN's step from the supercell's highest filled level to the valence-band top. None was repeated with the hybrid's own step, which is used here. That step is calculated in our DFT code, and is taken to be the same in VASP."}, "notes": ["Only the nearest neighbours are listed, so longer bonds may be left out.", "The remaining notes are on the crystal's structure and ground state.", "Dy is calculated as trivalent, with its 4f electrons held in the core, so their moment and levels are left out. Its PAW file is pslibrary's, regenerated with an added f projector that was set by agreement with VASP.", "The gap in r²SCAN+rVV10 is typically 20 to 30% too narrow, by our tests.", "The ground state's values with spin–orbit coupling are our DFT code's without it, plus the changes that VASP finds in r²SCAN, since our DFT code can't add it with our PAW files that hold 4f electrons in the core."], "caution": "Some of these results are doubtful; see the notes after them.", "structure": {"cell": {"a": 6.693, "b": 13.771, "c": 6.68, "beta": 103.2}, "sites": [["Dy", "8j", 0.2394, 0.3394, 0.744], ["Te", "2a", 0, 0, 0], ["Te", "4i", 0.3673, 0, 0.6348], ["S", "4g", 0, 0.2824, 0], ["S", "4h", 0, 0.2113, 0.5]], "relaxed_in": "r²SCAN+rVV10", "starting_structure": "a calculated one from the Materials Project"}, "values": {"host_band_gap_eV": 2.24, "stable_charges": [2, 0, -2], "further_charges_may_be_stable": true, "transition_levels": [{"charges": "+2/0", "above_valence_band_eV": 0.37, "below_conduction_band_eV": 1.87}, {"charges": "0/-2", "above_valence_band_eV": null, "below_conduction_band_eV": null}]}, "ground_state": {"method": "r²SCAN+rVV10", "program": "our DFT code", "energy_above_hull_meV_per_atom": 0, "magnetic_order_without_4f_moments": "none"}, "notes_on_the_results": {"notes": ["Charges from +2 to −2 were calculated, in a supercell of 55 atoms whose images lie 10.7 Å apart. There, at one mean-value k-point, away from Γ, VASP relaxed 13 defect structures with PBEsol, and then, with r²SCAN+rVV10, the best at each charge that the defect held. A relaxation stops, often at its first step in the second functional, once it is predicted to gain under 4 meV more in the first or 8 meV in the second, and that gain is counted. One that runs out of steps may have up to 50 meV left. The size correction (after Kumagai and Oba) uses a static permittivity taken as 13 to 42 by axis. In our DFT code's perturbation theory with r²SCAN a polar vibration is too near zero in frequency to fix the permittivity, and that vibration is taken as real and very soft. Of two sites it is on the one that is lowest at a charge of 0, by 3.00 eV in PBEsol. Its other charges were started only there, and on another site its levels may differ.", "VASP then ran DD-RSH-CAM on four of the defect's structures and on the perfect cell, with the atoms held. Those are the states that were stable in r²SCAN or might become so, and the hybrid hasn't tested any other charge. The valence-band top is the perfect cell's highest level, moved by DD-RSH-CAM's own step from its k-point to the true top, and the gap of 2.2 eV is DD-RSH-CAM's by our DFT code. These values leave out spin–orbit coupling, which narrows the ground state's gap by 0.06 eV. The 4f electrons of Dy are held in the core, so any band edge, level or trapping that they would bring is left out. The step from the perfect cell's highest filled level to the valence-band top is 0.19 eV, by two DD-RSH-CAM runs in our DFT code on r²SCAN+rVV10's structures: the perfect supercell at its one k-point, and the crystal's own cell on a k-mesh. Having only one k-point shifts that level, usually downwards through the exact exchange, and counting the step from it cancels that error. DD-RSH-CAM's share of exact exchange falls from 100% at short range to 13% at long range, which is the inverse of the crystal's electronic permittivity, and is half way between at 0.4 Å.", "As the Fermi level rises through the gap, the defect's charge goes from +2 to 0, then −2. (+2/0) lies 0.37 eV above the valence-band top and 1.87 eV below the conduction-band bottom. It takes more than one electron at once, and there the charge +1 lies at most 0.37 eV higher (which is what a free hole adds to the charge of 0), so the size of any negative U isn't known.", "At a charge of 0, one Te atom nearby moves 1.4 Å, to lie between two empty sites, and then has 4 Dy at 3.08 Å. At a charge of −2, one Te atom nearby moves 1.4 Å, to lie between two empty sites, and then has 4 Dy at 3.11 Å, and 4 atoms have between them formed 2 Te–Te bonds of 3.15 to 3.20 Å. At a charge of +2, one Te atom nearby moves 1.4 Å, to lie between two empty sites, and then has 4 Dy at 3.06 to 3.09 Å, while 2 other Te atoms move 0.9 Å, and 10 atoms have between them formed 5 Te–Te bonds of 2.90 to 3.28 Å.", "At one or more charges, the potentials at the distant atoms, on which the correction for the supercell's size is aligned, disagree among themselves. So that correction is unusually uncertain there, and the values that it's likeliest to spoil aren't given."]}, "run_times": {"this_property": ["Our DFT code, r²SCAN DFPT permittivity and Born charges with their ground state (11 atoms, 60 k-points, 96-point k-mesh for the field's response in a reduced basis, 1,280-point k-mesh for the sum of the electric susceptibility): 3.3 min on 16 vCPUs (AMD EPYC).", "Our DFT code, RPA@r²SCAN dielectric matrix at one q-point with its ground state (11 atoms, 3 k-points, 1,250 empty bands, 150 eV screening cutoff): 30 s on 16 vCPUs (AMD EPYC).", "Our DFT code, DD-RSH-CAM single point (11 atoms, 36 k-points): 2.2 min on 16 vCPUs (AMD EPYC).", "Our DFT code, DD-RSH-CAM's screened stand-in single point with band energies (11 atoms, 36 k-points, bands at 5 k-points): 3.2 min on 16 vCPUs (AMD EPYC).", "Our DFT code, r²SCAN single point, 2 runs (11 atoms): 9 s (36 k-points) and 22 s (135 k-points) on 4 vCPUs (AMD EPYC).", "Our DFT code, r²SCAN single point with band energies (11 atoms, 36 k-points, bands at 81 k-points): 9 s on 16 vCPUs (AMD EPYC).", "Our DFT code, r²SCAN single point with band energies, 2 runs (11 atoms): 14 s (80 k-points, bands at 4 k-points) and 16 s (36 k-points, bands at 36 k-points) on 4 vCPUs (AMD EPYC).", "Our DFT code, HSE06 single point with band energies (11 atoms, 36 k-points, bands at 5 k-points): 2.8 min on 16 vCPUs (AMD EPYC).", "Our DFT code, r²SCAN DFPT Γ-point phonons, permittivity and Born charges with their ground state (11 atoms, 60 k-points, 96-point k-mesh for the field's response in a reduced basis, 1,280-point k-mesh for the sum of the electric susceptibility): 6.1 min on 16 vCPUs (AMD EPYC).", "Our DFT code, r²SCAN DFPT Γ-point phonons with their ground state (11 atoms, 240 k-points): 16 min on 16 vCPUs (AMD EPYC).", "pydefect, finite-size charge corrections, 16 runs: 2 to 4 s each on 4 vCPUs, summing to 41 s.", "Our DFT code, DD-RSH-CAM single point of the perfect supercell for the step to the valence-band top (55 atoms, 1 k-point): 69 s on 16 vCPUs (Intel Xeon).", "Our DFT code, DD-RSH-CAM single point with band edges for the step to the valence-band top (11 atoms, 80 k-points): 87 s on 16 vCPUs (Intel Xeon).", "Its runs, timed or not, include those on the perfect crystal, and the semilocal search for the defect's structures."]}}